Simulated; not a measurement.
{"formula": "Sn4SiTe6", "space_group": "Cc", "property": "refractive index and optical absorption", "method": {"name": "r²SCAN+rVV10 by independent particles, moved to HSE06's gap, without excitons, local fields, phonons or spin–orbit coupling", "program": "dft", "known_error": "In our tests on 54 crystals with direct gaps over 1.2 eV, it missed the refractive index measured below the gap by 3% on average, while Abbe numbers were about a quarter too high, and absorption near the edge was often only half the measured."}, "notes": ["If p, d or f levels of Te form a band edge, spin–orbit coupling mixes them, which can brighten a weak or forbidden transition, though not one that parity forbids, and can shrink the spread between polarisations.", "Coordinates of k are in the reciprocal axes of the conventional cell.", "The remaining notes are on the crystal's structure and ground state.", "Without spin–orbit coupling, a narrow gap in r²SCAN+rVV10 of a compound of Sb, Te, Hg or Tl can be too wide as well as too narrow.", "With spin–orbit coupling a gap in r²SCAN+rVV10 is usually too narrow, so it needn't be nearer the real one than the gap without."], "caution": "Some of these results are doubtful; see the notes after them.", "structure": {"cell": {"a": 18.195, "b": 7.406, "c": 13.679, "beta": 120.86}, "sites": [["Sn", "4a", 0, 0.1056, 0], ["Sn", "4a", 0.0014, 0.3537, 0.2703], ["Sn", "4a", 0.179, 0.1315, 0.7968], ["Sn", "4a", 0.322, 0.287, 0.2002], ["Si", "4a", 0.2514, 0.2435, 0.5826], ["Te", "4a", 0.0212, 0.2454, 0.8137], ["Te", "4a", 0.0916, 0.2422, 0.5199], ["Te", "4a", 0.1445, 0.2491, 0.2073], ["Te", "4a", 0.2779, 0.5111, 0.4974], ["Te", "4a", 0.3149, 0.0116, 0.0304], ["Te", "4a", 0.343, 0.2648, 0.7957]], "relaxed_in": "r²SCAN+rVV10", "starting_structure": "a calculated one from the Alexandria database"}, "values": {"refractive_index_at_long_wavelengths": 3.86, "electronic_permittivity": 14.9, "refractive_index_at_589_nm": 3.93, "refractive_index_at_589_nm_by_polarisation": {"along a": 3.73, "perpendicular to the ab plane": 4.14, "along b": 4.09}, "birefringence_at_long_wavelengths": 0.842, "birefringence_at_589_nm": 0.415, "abbe_number": null, "onset_of_direct_absorption_at_1_per_μm_eV": 1.09, "onset_above_band_gap_eV": 0.12, "onset_of_direct_absorption_at_10_per_μm_eV": 1.28, "direct_absorption_at_589_nm_per_μm": 36, "efficiency_of_an_ideal_solar_cell_0.5_μm_thick_by_direct_absorption_percent": 28.2}, "ground_state": {"method": "r²SCAN+rVV10", "program": "dft", "energy_above_hull_meV_per_atom": 125, "magnetic_order": "none"}, "notes_on_the_results": {"notes": ["Every transition is moved up by 0.22 eV, which makes the least direct gap 0.97 eV, as in HSE06. That is also its band gap.", "The transition across r²SCAN+rVV10's least direct gap, at a point near k = (0.56, 0, −0.22), is weak: its Kane energy 2|p|²/m is 0.04 eV, as a mean over polarisations. The first transition at that point whose mean Kane energy is 1 eV or more lies 0.13 eV higher.", "Some polarisation reaches 1 per μm at 1.08 eV, and at 1.21 eV all of them do, a spread of 0.13 eV. The first polarisation lies at 21° from a and the last along b, 90° apart.", "Up to 8 eV, the mean ε₂, smoothed by 0.1 eV, has a peak of 16 at 3.2 eV.", "Light of 589 nm lies above the direct gap, so the index there is the real part of a complex one, which we haven't tested and which can change fast with the wavelength. The mean index doesn't rise from 656 nm to 486, where it is 4.11 and 3.83, so it has no Abbe number.", "Sunlight (AM1.5G) offers 49.8 mA/cm² above the band gap of 0.97 eV, of which a film 500 nm thick on a mirror, with no reflection at its front, absorbs 44.9. With only the radiative loss of a perfect absorber with that gap, a film's efficiency would be 28.2%.", "Spin–orbit coupling, which is left out, narrows the least direct gap by 0.21 eV, and may move the onsets by as much.", "The onsets share the error of HSE06's gap. In our tests on 27 semiconductors to which it gave under 1 eV, HSE06 missed the measured gap by 0.2 eV on average.", "The remaining notes are on the crystal's structure and ground state.", "The crystal's relaxation moved far from the starting structure.", "The ground state's band edges weren't searched for again with spin–orbit coupling, so its gap with that may be too wide."]}, "run_times": {"this_property": ["HSE06 single point with band energies (22 atoms, 12 k-points, bands at 7 k-points): 2.3 min on 32 vCPUs (Intel Xeon).", "r²SCAN+rVV10 single point with independent-particle optics (22 atoms, 48 k-points, 12-point k-mesh for the optics, 290 bands, k·p interpolation between the k-points): 61 s on 16 vCPUs (AMD EPYC).", "r²SCAN+rVV10 single point with independent-particle optics (22 atoms, 48 k-points, 1 k-point for the optics, 37 empty bands): 2.2 min on 16 vCPUs (Intel Xeon).", "Together these used 2.1 vCPU-hours."]}}